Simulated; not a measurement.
{"formula": "Eu3Ir2H12", "space_group": "P-3m1", "property": "Mössbauer parameters", "of": {"nucleus": "151Eu"}, "method": {"name": "r²SCAN", "program": "dft", "known_error": "In our tests its isomer shifts missed 26 measured ones by 1.3 mm/s on average, of a range of 14."}, "notes": ["The parameters are for atoms at rest. Velocities are for the γ ray of 21.54 keV. The coupling is eQVzz, for the ground level's tabulated quadrupole moment Q of +903 mb (Stone, IAEA, INDC(NDS)-0833, 2021). A site's number counts its element's sites in the structure's order.", "The isomer shift is against EuF₃, from the density at the nucleus by a straight line that is fitted to the measured shifts of 26 sites. It spreads the shifts of Eu(II) about half as widely again as they are measured. For Eu(III) it has held only in oxides and a fluoride. Beside Cl and Br, r²SCAN left that ion partly divalent, and its shift 4 mm/s too low. We haven't compared this nucleus's calculated couplings with measured ones.", "Spin–orbit coupling is left out, which can move the gradients at and beside Eu and Ir. In our tests it moved some heavy elements' by next to nothing, and Bi's in Bi₂Se₃ by over half.", "The gradients are those of the magnetic state, whose order, uneven filling of the orbitals or slight distortion can give a site a gradient or an asymmetry that the structure's symmetry forbids.", "The line was fitted to shifts from −13.6 to +0.8 mm/s, so one outside that range may be further off.", "The remaining notes are on the crystal's structure and ground state.", "r²SCAN can make the volume of a compound of divalent Eu 5% too small.", "r²SCAN puts europium's filled 4f states too high, so the real gap may be much wider than r²SCAN's.", "The ground state's two gaps alone don't show whether spin–orbit coupling has inverted the bands.", "With spin–orbit coupling a gap in r²SCAN is usually too narrow, unless the bands are inverted, so it needn't be nearer the real one than the gap without.", "r²SCAN can choose the wrong magnetic order, or give one to a crystal that really has none."], "values": {"sites": {"Eu1": {"isomer_shift_mm_per_s": -14.9, "quadrupole_coupling_mm_per_s": 5.3, "Vzz_1e21_V_per_m2": 4.21, "asymmetry": 0, "Vzz_axis": "along c"}, "Eu2": {"isomer_shift_mm_per_s": -10.8, "quadrupole_coupling_mm_per_s": 7.2, "Vzz_1e21_V_per_m2": 5.72, "asymmetry": 0, "Vzz_axis": "along c"}}, "mean_isomer_shift_mm_per_s": -12.2}, "structure": {"cell": {"a": 5.1, "c": 8.442}, "sites": [["Eu", "1a", 0, 0, 0], ["Eu", "2d", "1/3", "2/3", 0.3625], ["Ir", "2d", "1/3", "2/3", 0.7522], ["H", "6i", 0.1771, 0.8229, 0.6387], ["H", "6i", 0.4848, 0.5152, 0.8696]], "relaxed_in": "r²SCAN", "starting_structure": "a guess, made by putting other elements into another crystal's structure, and relaxing or resizing it with learned potentials"}, "ground_state": {"method": "r²SCAN", "program": "dft", "energy_above_hull_meV_per_atom": 0, "magnetic_order": "ferromagnetic"}, "notes_on_the_results": {"notes": ["No hyperfine field is given, since in our tests at Eu and Gd its contact part was 3 to 8 times the whole measured field."]}, "run_times": {"this_property": ["r²SCAN single point with electric field gradients (17 atoms, 8×8×8 k-mesh, spin-polarised): 31 s on 16 vCPUs (Intel Xeon)."]}}